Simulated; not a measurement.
{"subject": "Diffusion of one Ge adatom on Si(111), with one Cl on each top Si atom", "series": ["Adatoms on Si(111), with one Cl on each top Si atom, in which the adatom changes"], "substrate": "The cell has Cl₉H₉Si₅₄ and one adatom, in 11.53 × 11.53 Å at 120°, and is 26.1 Å high. The slab was cut from the bulk crystal, with 3 bilayers and an H-capped back. The lowest bilayer and its H are held. Its lattice constants are r²SCAN+rVV10's. The clean slab was relaxed in each semilocal method, also from one random shake, which found nothing lower by over 0.02 eV.", "method": {"r²SCAN+rVV10": "Plane-wave PAW in the DFT code, with a cutoff of 510 eV (the middle of a smooth one), 2 × 2 k-points centred on Γ, Gaussian smearing of 0.01 eV extrapolated to zero, and a dipole correction. Spin is collinear, with a free moment. Each site and saddle is converged to 0.03 eV/Å on DFT's own forces, and each saddle's DFT curvature along its path is negative or nearly zero, unless a doubt says otherwise. Forces had an SCF tolerance of 1e-6 eV an atom, which is looser than the default. Each energy had the default, and the program's search for lower electronic states.", "rev-vdW-DF2": "Converged in the same way in the same cell, with a cutoff of 510 eV. Its points began at r²SCAN+rVV10's, and it had no search of its own for other sites or paths.", "PBEsol": "Converged in the same way in the same cell, with a cutoff of 510 eV. Its points began at r²SCAN+rVV10's, and it had no search of its own for other sites or paths.", "HSE06+D3(BJ)": "Single points on r²SCAN+rVV10's structures, at 510 eV, with the search for lower electronic states. D3 has its published weights, under which its coefficients can jump along a path, so the barriers are HSE06's without it. Only each route's highest saddle was repeated.", "search": "The learned potential PET-MAD-S v1.6.0 and then PET-OMat-S v1.0.0, corrected to this case's 43 r²SCAN+rVV10 points, proposed the structures. From 8 unlike places it found 3 sites and traced 3 paths between sites. Exchange with the surface's atoms isn't covered. Every energy here is DFT's, but which sites a saddle joins, and the stability of each point in other directions, rest on that corrected potential. Two uncorrected potentials also relaxed starts on and between the surface's caps. DFT tried 4 proposals of theirs, which gave no site under the lowest until then. One more round let routes stop at minima beneath the surface that lie above the lowest site, and gave no clearly lower route on the corrected potential.", "left_out": "The energies have no zero-point or thermal part, and no spin–orbit coupling. The cell is neutral, and the surface has no defects but those named."}, "known_errors": ["Against 87 measured barriers on flat faces, mostly of metals, r²SCAN+rVV10's median error is 26% (0.08 eV), more often too high than too low, which misses our mark of 20%. Between cases that share an adatom or a substrate and differ by over 0.1 eV, it has the right order in 169 of 186 pairs, with a mean error of 47% of the mean difference. The measurements have errors too, and those of different laboratories sometimes differ severalfold. Only 9 of them aren't on metals (Ge(001), Si(001), TiO2(110), graphene), and there the median error is 31% (0.09 eV), or 26% in PBEsol.", "Against 26 measured adsorption energies of metal atoms, nearly all on metals, r²SCAN+rVV10's median error is 26% (0.53 eV; always guessing the measured median gives 15%), and it binds too strongly in 21. That misses our mark of 10%.", "A harder search from other starts, begun on another potential, was made for 19 random cases of this sort (4 slower ones, on the less symmetric faces above all, had not ended, and may do worse). It changed 1 of 18 barriers by over 0.03 eV (+0.12 eV), and 3 more had a value in only one of the searches. Rearranged structures are only met by chance, and it met one over 0.1 eV below the usual search's lowest in 4 of those cases. In one its lowest site was 0.1 eV (3%) lower.", "Thicker or wider slabs of this sort weren't tried with an adatom."], "meanings": "An adsorption energy is from the clean slab and the free atom, and is negative where the atom binds. A barrier for hopping is the highest saddle on the lowest route that was found from the adatom's lowest site to a copy of it, less that site's energy. A structure counts as rearranged, and not as a site, if an atom of the slab has left its place, or if the adatom lies over 2 Å below where it would touch the slab from above (by covalent radii). The capping Cl isn't counted in that height, so a site may lie between the caps or under them. At a site no such Cl has come off the slab.", "doubts": ["Some of these results are doubtful; see the notes after them."], "energies_eV": {"barrier for hopping, in the easiest direction": {"r²SCAN+rVV10": 0.517, "rev-vdW-DF2": 0.626, "PBEsol": 0.699, "HSE06": 0.594}, "adsorption energy": {"r²SCAN+rVV10": -0.959, "rev-vdW-DF2": -1.253, "PBEsol": -1.586, "HSE06+D3(BJ)": -1.096}, "adsorption energy in the rearranged structure": {"r²SCAN+rVV10": -2.492}}, "agreement_between_methods": ["The barrier for hopping spans 0.182 eV among these 4 methods, or 30% of their mean size.", "The adsorption energy spans 0.627 eV among these 4 methods, or 51% of their mean size.", "They agree on the sign of each energy that more than one of them gives."], "routes_in_r²SCAN+rVV10": {"barrier for hopping, in the easiest direction": "Routes of this height span the whole plane. On the corrected potential one of them has 4 moves, of 1.7, 1.0, 1.0 and 1.7 Å, and advances by (-1.9, -3.3) Å."}, "sites_and_saddles_in_r²SCAN+rVV10": {"lowest site": {"nearest_neighbours_A": "3 Cl at 2.64, 1 Si at 2.65", "height_over_the_clean_slab's_outermost_atom_A": 0.48, "most_displaced_atom_of_the_slab": "Si, by 0.66 Å", "adatom's_Hirshfeld_moment_muB": 0.0, "highest_filled_and_lowest_empty_level_at_the_sampled_k_points_from_the_vacuum_eV": {"r²SCAN+rVV10": [-4.88, -4.26], "HSE06+D3(BJ)": [-5.05, -4.15]}, "atoms_around_the_adatom_A": "Ge 0.00 0.00 0.00; Cl -2.26 -1.30 -0.41; Cl 0.00 2.61 -0.41; Cl 2.26 -1.30 -0.41; Si 0.00 0.00 -2.65; Si 0.00 2.31 -2.55; Si -2.00 -1.16 -2.55; Si 2.00 -1.16 -2.55"}, "saddle of the hop": {"energy_over_the_lowest_site_eV": 0.517, "nearest_neighbours_A": "2 Cl at 2.45", "height_over_the_clean_slab's_outermost_atom_A": 1.26, "most_displaced_atom_of_the_slab": "Cl, by 0.31 Å", "adatom's_Hirshfeld_moment_muB": 0.76, "cell's_moment_muB": 0.5, "adatom's_rough_share_of_the_motion_along_the_path": 0.72, "atoms_around_the_adatom_A": "Ge 0.00 0.00 0.00; Cl 0.24 2.08 -1.28; Cl -1.68 -1.25 -1.28; Cl 2.62 -1.52 -1.31; Si 0.43 1.97 -3.48; Si -1.49 -1.36 -3.48; Si 0.49 -0.28 -4.07; Cl -3.42 1.97 -1.29"}, "other site 1": {"energy_over_the_lowest_site_eV": 0.472, "nearest_neighbours_A": "2 Cl at 2.48", "height_over_the_clean_slab's_outermost_atom_A": 1.57, "most_displaced_atom_of_the_slab": "Si, by 0.15 Å", "adatom's_Hirshfeld_moment_muB": 0.87, "cell's_moment_muB": 2.0, "atoms_around_the_adatom_A": "Ge 0.00 0.00 0.00; Cl 0.66 -1.80 -1.56; Cl -1.23 1.47 -1.56; Cl 2.67 1.54 -1.60; Cl -3.08 -1.78 -1.58; Si -1.15 1.54 -3.78; Si 0.76 -1.77 -3.78"}, "rearranged structure": {"energy_over_the_lowest_site_eV": -1.533, "nearest_neighbours_A": "1 Cl at 2.18, 1 Si at 2.58", "height_over_the_clean_slab's_outermost_atom_A": 0.61, "most_displaced_atom_of_the_slab": "Cl, by 2.05 Å, with its neighbours 1 Ge at 2.18 Å", "adatom's_Bader_charge_e": 0.81, "adatom's_Hirshfeld_moment_muB": 0.0, "highest_filled_and_lowest_empty_level_at_the_sampled_k_points_from_the_vacuum_eV": {"r²SCAN+rVV10": [-5.85, -4.65]}, "atoms_around_the_adatom_A": "Ge 0.00 0.00 0.00; Cl 1.39 1.29 1.07; Si 0.46 0.53 -2.48; Cl -1.50 -2.89 -0.66; Cl -3.27 0.54 -0.62; Cl 2.24 -2.56 -0.61; Si 0.44 -1.62 -3.46; Si -1.40 1.63 -3.44; Cl -1.39 3.79 -0.61; Si -1.46 -2.80 -2.73"}}, "clean_surface": {"band_edges_on_a_Γ_centred_3x3_mesh_from_the_vacuum_eV": {"r²SCAN+rVV10": [-5.93, -4.74], "HSE06+D3(BJ)": [-6.26, -4.64]}, "the_same_at_the_k_points_of_the_adatom's_runs,_which_can_miss_the_edges": {"r²SCAN+rVV10": [-5.93, -4.74], "HSE06+D3(BJ)": [-6.26, -4.64]}}, "free_atom": {"moment_muB": {"r²SCAN+rVV10": 2.0, "rev-vdW-DF2": 2.0, "PBEsol": 2.0, "HSE06+D3(BJ)": 2.0}}, "notes_on_the_results": {"doubts": ["The search met a structure in which the atom has gone beneath the surface, or displaced or reacted with its atoms, and which is 1.53 eV lower in r²SCAN+rVV10. So any barriers are those of a metastable adatom, and the barrier to that structure, which wasn't calculated, may be lower.", "In r²SCAN+rVV10 a path between sites that is lower than the hop leads down into a rearranged structure, on the corrected potential. It wasn't counted as a hop, so the atom may well sink or react before it hops, and no rates are given.", "In r²SCAN+rVV10 the saddle of the hop has partly filled or nearly touching levels, so the energy and moment there may depend on the cell and the k-mesh, and no polaron was sought.", "For the saddle of the hop, the program warned in HSE06+D3(BJ) of changed filling.", "For the lowest site, the program warned in HSE06+D3(BJ) that D3's coefficients switch near this geometry, which affects the adsorption energy.", "For the saddle of the hop, the program warned in HSE06+D3(BJ) that the gap may close between the k-points."]}, "run_times": ["r²SCAN+rVV10 relaxation of a clean slab (72 atoms): 63 s on 16 vCPUs (AMD EPYC).", "search for sites and paths on the learned potential PET-MAD-S v1.6.0 (73 atoms): 138 s on 8 vCPUs (Intel Xeon).", "r²SCAN+rVV10 single points that steer the search in the DFT code, 14 runs (73 atoms): 11 to 29 s each on one H100.", "search for sites and paths on the learned potential PET-OMat-S v1.0.0, corrected to the DFT points so far, 6 runs (73 atoms): 96 to 371 s each on 8 vCPUs (AMD EPYC, Intel Xeon).", "r²SCAN+rVV10 points that settle a minimum, and its search for lower states, in the DFT code, 4 runs (73 atoms): 28 to 61 s each on one H100.", "r²SCAN+rVV10 points that settle a saddle, and its search for lower states, in the DFT code, 3 runs (73 atoms): 48 to 92 s each on one H100.", "search for sites between the caps, on the learned potential PET-MAD-S v1.6.0 (73 atoms): 36 s on 16 vCPUs (Intel Xeon).", "search for sites between the caps, on the learned potential PET-OMat-S v1.0.0 (73 atoms): 52 s on 16 vCPUs (Intel Xeon).", "r²SCAN+rVV10 single point of a clean slab, with the search for lower states, in the DFT code (72 atoms): 93 s on 16 vCPUs (AMD EPYC).", "r²SCAN+rVV10 states of a free atom in the DFT code (1 atoms): 141 s on 8 vCPUs (AMD EPYC).", "r²SCAN+rVV10 single point of a clean slab, for its band edges, in the DFT code (72 atoms): 9 s on one H200.", "r²SCAN+rVV10 single points for the adatom's vibrations in the DFT code, 2 runs (73 atoms): 25 to 28 s each on one H100.", "rev-vdW-DF2 relaxation of a clean slab, 2 runs (72 atoms): 29 to 135 s each on 16 vCPUs (AMD EPYC).", "rev-vdW-DF2 single point of a clean slab, with the search for lower states, in the DFT code (72 atoms): 70 s on 16 vCPUs (AMD EPYC).", "rev-vdW-DF2 states of a free atom in the DFT code (1 atoms): 90 s on 8 vCPUs (AMD EPYC).", "rev-vdW-DF2 points that settle a minimum, and its search for lower states, in the DFT code (73 atoms): 35 s on one H100.", "rev-vdW-DF2 points that settle a saddle, and its search for lower states, in the DFT code, 2 runs (73 atoms): 59 to 62 s each on one H100.", "PBEsol relaxation of a clean slab, 2 runs (72 atoms): 15 to 85 s each on 16 vCPUs (AMD EPYC).", "PBEsol single point of a clean slab, with the search for lower states, in the DFT code (72 atoms): 77 s on 16 vCPUs (AMD EPYC).", "PBEsol states of a free atom in the DFT code (1 atoms): 46 s on 8 vCPUs (AMD EPYC).", "PBEsol points that settle a minimum, and its search for lower states, in the DFT code (73 atoms): 32 s on one H100.", "PBEsol points that settle a saddle, and its search for lower states, in the DFT code, 2 runs (73 atoms): 41 to 91 s each on one H100.", "HSE06+D3(BJ) single point of a clean slab, with the search for lower states, in the DFT code (72 atoms): 25 s on one H200.", "HSE06+D3(BJ) states of a free atom in the DFT code (1 atoms): 131 s on 8 vCPUs (Intel Xeon).", "HSE06+D3(BJ) single point of a clean slab, for its band edges, in the DFT code (72 atoms): 11 s on one H200.", "HSE06+D3(BJ) single points, with the search for lower states, in the DFT code (73 atoms): 55 s on one H100."]}